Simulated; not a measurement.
{"formula": "FrCm(SO4)2", "space_group": "P-3", "property": "refractive index and optical absorption", "method": {"name": "r²SCAN by independent particles, moved to HSE06's gap, without excitons, local fields, phonons or spin–orbit coupling", "program": "dft", "known_error": "We have no test on magnets, and in our tests on 54 other crystals with direct gaps over 1.2 eV, it missed the refractive index measured below the gap by 3% on average."}, "notes": ["In a magnet one shift for all transitions is crude, and those within an ion's own shell, which colour many such crystals, are missing. If p, d or f levels of Cm form a band edge, spin–orbit coupling mixes them, which can brighten a weak or forbidden transition, though not one that parity forbids, and can shrink the spread between polarisations. r²SCAN misplaces the f levels of Cm, so the transitions from or to them are unreliable.", "Spin–orbit coupling, which is left out, narrows the band gap by an estimated 0.57 eV, and may move the onsets by as much.", "The onsets share the error of HSE06's gap. We have no test on such magnets, and in our tests on four magnetic dioxides of actinides HSE06 missed the measured gap by 0.3 eV on average.", "The remaining notes are on the crystal's structure and ground state.", "Nearly all the compounds of Cm and Fr from which the hull is built are copies of like elements' compounds, so a missing competing phase is likelier than usual.", "The gap in r²SCAN is typically 20 to 30% too narrow, by our tests.", "With spin–orbit coupling a gap in r²SCAN is usually too narrow, so it needn't be nearer the real one than the gap without.", "r²SCAN can choose the wrong magnetic order, or give one to a crystal that really has none."], "caution": "The crystal's structure or ground state is in some doubt; see the notes after the results.", "values": {"refractive_index_at_long_wavelengths": 1.55, "electronic_permittivity": 2.4, "refractive_index_at_589_nm": 1.56, "refractive_index_at_589_nm_by_polarisation": {"across c": 1.55, "along c": 1.57}, "birefringence_at_long_wavelengths": 0.013, "birefringence_at_589_nm": 0.014, "abbe_number": 83, "onset_of_direct_absorption_at_1_per_μm_eV": 7.22, "onset_above_band_gap_eV": 0.42, "onset_of_direct_absorption_at_10_per_μm_eV": 7.96, "direct_absorption_at_589_nm_per_μm": 0, "efficiency_of_an_ideal_solar_cell_0.5_μm_thick_by_direct_absorption_percent": 0.0}, "structure": {"cell": {"a": 5.395, "c": 9.021}, "sites": [["Fr", "1a", 0, 0, 0], ["Cm", "1b", 0, 0, 0.5], ["S", "2d", "1/3", "2/3", 0.2839], ["O", "2d", "1/3", "2/3", 0.1231], ["O", "6g", 0.109, 0.3844, 0.3424]], "relaxed_in": "r²SCAN", "starting_structure": "a guess, made by putting other elements into another crystal's structure, with its cell estimated from like compounds, by learned potentials and a fit to DFT's volumes"}, "ground_state": {"method": "r²SCAN", "program": "dft", "energy_above_hull_meV_per_atom": 8, "magnetic_order": "antiferromagnetic", "kind_of_order_is_decided_in_this_method": false}, "notes_on_the_results": {"notes": ["Every transition is moved up by 2.51 eV, which makes the least direct gap 6.87 eV, as in HSE06. The band gap in HSE06 is 6.80 eV, and without phonons nothing is absorbed between the two.", "The transition across r²SCAN's least direct gap is forbidden or nearly so: its Kane energy 2|p|²/m is under 0.01 eV. The first transition at that point whose mean Kane energy is 1 eV or more lies 2.21 eV higher.", "Direct absorption that is under 1 per μm, but can still matter in a thick piece, begins at the least direct gap of 6.87 eV.", "Some polarisation reaches 1 per μm at 7.12 eV, and at 7.66 eV all of them do, a spread of 0.54 eV. By axis, it is first reached at 7.16 eV across c and 7.64 eV along c. In between, the strongest absorption falls back to 1.4 per μm, at 7.64 eV.", "Up to 14 eV, the mean ε₂, smoothed by 0.1 eV, has peaks of 1.6 at 9.2 eV and 2.9 at 13.2 eV.", "The remaining notes are on the crystal's structure and ground state.", "The magnetic order is undecided, since the lowest states are too close to rank with confidence."]}, "run_times": {"this_property": ["HSE06 single point with band energies (24 atoms, 12 k-points, bands at 4 k-points, spin-polarised): 4.8 min on 32 vCPUs (AMD EPYC).", "r²SCAN single point with independent-particle optics, 2 runs (24 atoms, 96 k-points, spin-polarised): 3.2 min (1 k-point for the optics, 72 empty bands) and 59 min (113 empty bands, k·p interpolation between the k-points) on 16 vCPUs (Intel Xeon).", "Together these used 19 vCPU-hours."]}}